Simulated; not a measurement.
{"formula": "LiTa3O8", "space_group": "C2/c", "property": "dielectric response", "method": {"name": "r²SCAN perturbation theory, at 0 K", "program": "dft", "known_error": "In our tests against measurements, in r²SCAN, electronic permittivities under 5, in transition metals' compounds, were typically 10% off (4 crystals), and static ones from 20 to 40 were 16% off (20, mostly measured at room temperature)."}, "notes": ["The indices and the reflectance, at normal incidence, hold well below the gap and above the vibrations, and the polarisability is by Clausius and Mossotti's relation. A single permittivity is a mean over directions, and the single index and the reflectance follow from the mean electronic permittivity. The principal indices are listed lowest first, and the birefringence is their spread.", "Tensors have x along a and y in the plane of a and b, and a Born tensor is that of the atom at its site's listed position, with a row for each direction of the field. An element's sites are numbered in the structure's order.", "The listed frequencies are harmonic, at Γ and transverse, with each degenerate set given once. Stability away from Γ wasn't calculated.", "The values leave out spin–orbit coupling.", "The remaining notes are on the crystal's structure and ground state.", "In a wide-gap oxide of Ti, V, Nb, Ta, Mo or W, the gap in r²SCAN is typically 0 to 15% below the measured edge of absorption, by our tests."], "caution": "The crystal's structure or ground state is in some doubt; see the notes after the results.", "structure": {"cell": {"a": 9.429, "b": 11.564, "c": 5.044, "beta": 90.94}, "sites": [["Li", "4e", 0, 0.1572, 0.25], ["Ta", "4e", 0, 0.6692, 0.25], ["Ta", "8f", 0.2406, 0.0868, 0.7463], ["O", "8f", 0.1167, 0.197, 0.6048], ["O", "8f", 0.1165, 0.3219, 0.0754], ["O", "8f", 0.1325, 0.4366, 0.5818], ["O", "8f", 0.1461, 0.0491, 0.064]], "relaxed_in": "r²SCAN", "starting_structure": "a calculated one from the Materials Project"}, "values": {"static_permittivity": 26.6, "electronic_permittivity": 4.72, "ionic_permittivity": 21.9, "refractive_index": 2.17, "principal_refractive_indices": [2.129, 2.14, 2.246], "birefringence": 0.117, "reflectance_below_the_gap": 0.137, "electronic_polarisability_Å3_per_formula_unit": 18.2, "static_permittivity_tensor": [[25.1, 0, 2.9], [0, 26.1, 0], [2.9, 0, 28.7]], "electronic_permittivity_tensor": [[4.7, 0, 0.24], [0, 4.58, 0], [0.24, 0, 4.88]], "born_charges_e": [{"site": "Li", "mean": 1.32, "tensor": [[1.44, 0, 0], [0, 1.2, 0], [-0.03, 0, 1.31]]}, {"site": "Ta1", "mean": 7.47, "tensor": [[8.31, 0, 0.15], [0, 7.07, 0], [0.57, 0, 7.02]]}, {"site": "Ta2", "mean": 6.31, "tensor": [[5.65, -0.71, 0.62], [0.23, 6.17, -1.19], [0.48, 1.16, 7.09]]}, {"site": "O1", "mean": -2.8, "tensor": [[-3.15, 2.41, -0.32], [2.01, -3.66, 0.28], [-0.35, 0.17, -1.6]]}, {"site": "O2", "mean": -2.71, "tensor": [[-2.93, -0.6, -1.89], [-0.92, -1.83, -0.67], [-1.98, -0.62, -3.37]]}, {"site": "O3", "mean": -2.73, "tensor": [[-2.76, -1.13, 1.14], [-1.3, -2.49, 0.36], [1.24, 0.24, -2.93]]}, {"site": "O4", "mean": -2.45, "tensor": [[-1.68, 0.26, 0.38], [0.16, -2.33, 1.23], [0.34, 1.44, -3.35]]}], "infrared_active_frequencies_cm-1": [129, 140, 166, 168, 177, 193, 199, 217, 226, 250, 253, 260, 289, 303, 304, 327, 336, 355, 390, 423, 423, 444, 459, 491, 532, 567, 594, 612, 635, 643, 839, 858, 895], "permittivity_that_each_adds": [0.52, 0.69, 1.48, 0.89, 0.37, 0.89, 1.88, 2.56, 0.51, 3.39, 0.1, 1.89, 0.01, 1.37, 0.59, 0.07, 0.56, 0.13, 0.06, 0.12, 0.15, 0.18, 0.54, 0.56, 0.17, 0.71, 1.1, 0.0, 0.39, 0.0, 0.03, 0.0, 0.01], "other_optical_frequencies_cm-1": [63, 76, 100, 101, 132, 132, 176, 177, 181, 193, 204, 249, 261, 283, 285, 295, 329, 341, 376, 383, 400, 417, 424, 433, 443, 466, 479, 529, 562, 580, 626, 651, 680, 693, 832, 913], "highest_polar_longitudinal_frequency_cm-1": 908}, "ground_state": {"method": "r²SCAN", "program": "dft", "energy_above_hull_meV_per_atom": 0, "magnetic_order": "none"}, "notes_on_the_results": {"notes": ["Of the 21.9 that the ions add to the mean permittivity, 3.39 comes from the vibration at 250 cm⁻¹ (kinetic energy 72% O, 14% Li and 14% Ta), 2.56 from that at 217 cm⁻¹ (85% O and 13% Ta) and 1.89 from that at 260 cm⁻¹ (71% Li and 24% O). The lowest vibration that adds 0.1 or more is at 129 cm⁻¹ (90% Ta), and adds 0.52. The polar vibrations' mean frequency, weighted by what each adds and taken over inverse squares, is 227 cm⁻¹.", "The lowest optical vibration's kinetic energy is 94% Ta, and the highest one's 98% O.", "The structure's symmetry forbids piezoelectricity.", "The remaining notes are on the crystal's structure and ground state.", "Learned potentials relaxed some other structures of this formula and put them higher, and DFT didn't calculate them, so one may still be lower."]}, "run_times": {"this_property": ["r²SCAN DFPT Γ-point phonons, permittivity and Born charges with their ground state (24 atoms, 36 k-points, 288-point k-mesh for the field's response in a reduced basis): 26 min on 16 vCPUs (Intel Xeon)."]}}